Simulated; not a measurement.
{"defect": "Al in place of Zn", "passivant": "H", "place": "6.8 Å into the amorphous InGaZn₄O₇ from interface 1, amorphous InGaZn₄O₇ under amorphous HfO₂", "stack": "amorphous HfO₂ on amorphous InGaZn₄O₇", "series": ["H beside Al on the Zn site of amorphous InGaZn₄O₇ in a stack of amorphous HfO₂ on amorphous InGaZn₄O₇, by its depth at interface 1, amorphous InGaZn₄O₇ under amorphous HfO₂"], "model": "The clean cell has 263 atoms and is 11.0 × 11.0 Å in the plane. It repeats 14 Å of amorphous InGaZn₄O₇ and 12 Å of amorphous HfO₂, with no vacuum. The periodic stack has 14 Å of amorphous InGaZn₄O₇ and 12 Å of amorphous HfO₂, with two abrupt interfaces and no hydrogen. Both glasses were melted and quenched together, with walls to keep their cations from mixing, on the learned potential NEP89, and then annealed on the learned potential PET-MAD, while a restraint kept the layers from polarising along the normal. This one was chosen from 10 that r²SCAN relaxed, by their energies, gaps, built-in fields and odd coordinations. r²SCAN aged it by keeping whichever of 560 local disturbances lowered it, and relaxed its atoms and its period at a fixed area. It is one model of many possible local structures.", "method": "Plane-wave PAW DFT in our DFT code, with waves that fade out about a cutoff of 510 eV and end at 561, the one k-point (¼, ¼, ¼) and 0.01 eV of Gaussian smearing. The meta-GGA r²SCAN and the screened hybrid HSE06 each relaxed all the atoms, at a fixed lattice. The learned potential PET-MAD, which knows no charge, relaxed 44 starts of the bare defect and 84 with the passivant, and proposed their forms. Rough neutral single points, and then the relaxed states' orbitals, suggested which charges could be stable with the Fermi level between about 0.0 and 2.7 eV on HSE06's scale below. No charge past ±4 was tried, nor past ±2 in a cell that differs from the clean one only by an O atom or an added H. r²SCAN relaxed the likeliest forms, and any that were built by rule, with the charge +1 or 0 when bare and +2 or 0 with the passivant. In each charge that the bare defect or the passivated one held, it also relaxed any new form among the lowest two that another learned potential found from those forms and 32 or more distortions. For the bare and the passivated defect that search had two rounds, whose starts and forms are counted together, repeats included. The second had more and other distortions, and handed up to twice as many forms to r²SCAN. HSE06 relaxed the lowest of them, and further starts. Each charge's lowest state was then solved again with a free spin and a search for lower electronic states. A charge counts only if it stays at the defect, and its periodic images are removed by this study's own solution of Komsa and Pasquarello's model for layered dielectrics. The single points are only of the charges that HSE06 holds. So small a cell can't show a shallow level. A layer's band edges are calculated apart, in the same functional on a k-mesh, and lined up by the potential at its inner atoms. They are the bulk material's, and lack a thin layer's confinement, though a monolayer's are those of the lone sheet. A crystal's have r²SCAN's shift from spin–orbit coupling, which nothing else has, and a glass's lie in the tails of its bands. No energy has vibrations or temperature.", "known_errors": "Against 10 measured activation energies of H₂'s reaction with dangling bonds and of the H's loss, with zero-point terms, HSE06 was 0.35 eV off on average (16% of their size). That missed our marks, but beat predicting no change between like cases. The others' mean misses were: HISS 0.36 eV (17%), r²SCAN 0.39 eV (18%). At the Si and Ge of a channel, its barriers counted from H₂ in the gas were on average 0.33 eV too low (21%), and its energies to free an H atom 0.48 eV too high (18%). Some of the measured barriers count from H₂ dissolved in the oxide, which could move that first error by 0.1 eV (6%) either way. Those are all in Si, SiGe, SiC or SiO₂, and no other material's, passivant's or step's energy was checked. r²SCAN's anharmonic X–H stretches were on average 2.6% from 12 measured ones, some of them on free surfaces. That failed our check, as it did no better between like cases than predicting no change. Against 10 measured levels of dangling bonds at Si and SiC under SiO₂, HSE06 was 0.58 eV off on average (28% of the gap). That failed our check, as it did no better between like cases than predicting no change. On Si its +1/0 levels were on average 0.31 eV too low (28%), and its 0/−1 levels 0.13 eV too high (12%). On SiC those of a C adatom over a second-layer C, which may not be the measured centre, were 2.01 eV too high (62%). Against 46 measured levels of main-group defects in bulk crystals, placed in the middle of such stacks' channels, HSE06 gave a value for 43, and was 0.13 eV off on average (7% of the gap). That missed our marks, but beat predicting no change between like cases. Against 24 measured levels of transition metals placed likewise, HSE06 was 0.18 eV off on average (13% of the gap). That passed our check. Against 9 measured levels in insulators, which are less surely assigned, HSE06 gave a value for 7, and was 0.54 eV off on average (8% of the insulator's calculated gap), mostly too low. That missed our marks, but beat predicting no change between like cases. Against 36 measured valence offsets at insulators, HSE06 was 0.73 eV off on average (36% of their size), mostly too low. That missed our marks, but beat predicting no change between like cases. HSE06's isotropic hyperfine couplings were a median of 22% from 9 measured ones. That missed our marks, but beat predicting no change between like cases. A 4×4 k-mesh moved r²SCAN's formation energies of seven defects by up to 0.03 eV (about 1%) in a stack on Si that is 12 Å wide, and a Si vacancy's by 0.18 eV (about 5%) in one of 11 Å. The search for forms had one round unless the method says two, and it can miss a lower one, above all in a glass. After one round, a harder search put some charge over 0.1 eV lower in r²SCAN in 18 of 70 random defects, by 0.55 eV on average (19% of those formation energies) and up to 1.3. After two, a third round did so in 8 of 50 others, by 0.47 eV on average (23% of those formation energies) and up to 1.0. A state with fewer than two unpaired electrons had our DFT code's light search for lower electronic states, and its standard one lowered none of 180 such states. In 139 defects, VASP's r²SCAN levels on the same structures differed by 0.02 eV on average (0.8% of the first layer's HSE06 gap). In 73 cases drawn at random, a wider search from another seed found a passivated form over 0.1 eV lower in r²SCAN for 21, by up to 3.44 eV (74% of its binding energy). In 69 cases, VASP's r²SCAN binding energy on the same structures differed by 0.03 eV on average (0.5%).", "notes": ["The lone interstitial: In HSE06's charge +1 it brings the new bonds Zn64–O97 and O109–H264.", "In HSE06 the valence band of amorphous HfO₂ reaches into the gap of amorphous InGaZn₄O₇, to 0.31 eV, so a level or a Fermi level under that lies in that band.", "Bare: None of the other charges that were tried gave HSE06 a deep level in that range. This cell can't show a shallow level.", "With the passivant: Other charges were tried only in r²SCAN, which gave none that HSE06 took up. This cell can't show a shallow level."], "conventions": "Edges, levels and orbitals count from each functional's own valence edge of amorphous InGaZn₄O₇, where that layer comes nearest to the bare defect, though a lone interstitial inside that layer counts from the edge at its own place. A built-in field makes that edge vary with depth, which moves any energy that changes the charge. A binding energy is what it takes to remove the passivant, and a reaction energy is negative where passivation gives energy off. An energy at an edge or at mid-gap has the Fermi level there in amorphous InGaZn₄O₇, and each defect in its lowest held charge. Atoms keep their numbers in the clean stack, added ones follow those, and z runs across the layers. Each near atom is at its periodic image nearest the defect, so a bond may cross the cell's edge. An IAO charge is an atom's charge in our DFT code's intrinsic atomic orbitals.", "band_edges_eV": {"HSE06": {"amorphous InGaZn₄O₇": {"valence": 0.0, "conduction": 2.47}, "amorphous HfO₂": {"valence": 0.31, "conduction": 5.87}}, "HISS": {"amorphous InGaZn₄O₇": {"valence": 0.0, "conduction": 3.4}, "amorphous HfO₂": {"valence": 0.34, "conduction": 6.7}}, "TASK": {"amorphous InGaZn₄O₇": {"valence": 0.0, "conduction": 2.25}, "amorphous HfO₂": {"valence": 0.12, "conduction": 5.43}}, "r²SCAN": {"amorphous InGaZn₄O₇": {"valence": 0.0, "conduction": 1.32}, "amorphous HfO₂": {"valence": 0.16, "conduction": 4.61}}}, "binding_energy_eV": {"against a free H atom": {"at the valence edge": {"HSE06": 4.71, "HISS": 5.27, "r²SCAN": 3.86}, "at mid-gap": {"HSE06": 3.47, "HISS": 3.57, "r²SCAN": 3.2}, "at the conduction edge": {"HSE06": 2.24, "HISS": 1.87, "r²SCAN": 2.54}}, "against interstitial H, as found at one place 5.8 Å into the amorphous InGaZn₄O₇": {"at the valence edge, where HSE06 gives that the charge +1": {"HSE06": -0.14, "r²SCAN": -0.1}, "at mid-gap, where HSE06 gives that the charge +1": {"HSE06": -0.14, "r²SCAN": -0.1}, "at the conduction edge, where HSE06 gives that the charge +1": {"HSE06": -0.14, "r²SCAN": -0.1}}}, "reaction_energy_at_mid-gap_eV": {"exchanging atoms with H₂ molecules": {"HSE06": -1.21, "HISS": -1.31, "r²SCAN": -0.87}}, "effect on the gap of amorphous InGaZn₄O₇": {"bare, it has the charge +1 across the gap, as a fixed charge or an ionised donor; with the passivant, it has the charge +2 across the gap, as a fixed charge or an ionised donor": ["HSE06", "HISS", "r²SCAN"]}, "lowest_held_charges_as_the_Fermi_level_rises_through_that_gap": {"bare": {"HSE06": ["+1"], "HISS": ["+1"], "TASK": ["+1"], "r²SCAN": ["+1"]}, "passivated": {"HSE06": ["+2"], "HISS": ["+2"], "r²SCAN": ["+2"]}}, "charge_transition_levels_eV": {"bare": "No deep level was found.", "passivated": "No deep level was found."}, "agreement_of_the_functionals": {"spread_of_the_binding_energy_at_mid-gap": "0.37 eV, or 11% of HSE06's binding energy", "all_give_the_reaction_with_the_elements_one_sign": true, "all_give_one_effect_on_the_gap": true}, "bare_at_mid-gap_in_HSE06": [{"charge": "+1", "net_spin_moment_mu_B": 0, "atoms": [{"atom": "Al264", "bonds_angstrom": {"O67": 1.874, "O100": 1.875, "O124": 1.914, "O79": 1.952, "O102": 1.983}, "iao_charge": 1.22}], "new_bonds_angstrom": {"Zn59–O122": 2.23, "O67–Al264": 1.87, "O79–Al264": 1.95, "O100–Al264": 1.88, "O102–Al264": 1.98, "O124–Al264": 1.91}, "largest_move_of_a_host_atom_angstrom": {"within 5 Å": 0.66, "beyond": 0.2}, "included_correction_for_periodic_images_eV": 0.05}], "passivated_in_HSE06": [{"charge": "+2", "net_spin_moment_mu_B": 0, "atoms": [{"atom": "Al264", "bonds_angstrom": {"O67": 1.83, "O79": 1.893, "O124": 1.919, "O102": 1.925, "O100": 2.021}, "iao_charge": 1.24}, {"atom": "H265", "bonds_angstrom": {"O100": 0.967}, "iao_charge": 0.37}, {"atom": "Zn43", "bonds_angstrom": {"O110": 1.91, "O140": 1.918, "O235": 1.952}, "bond_angles_degrees": [108.5, 112.9, 137.4], "iao_charge": 1.48, "iao_charge_in_the_clean_stack": 1.48}, {"atom": "O79", "bonds_angstrom": {"Al264": 1.893, "Ga1": 1.905, "Ga4": 1.948}, "bond_angles_degrees": [104.5, 118.4, 120.3], "iao_charge": -0.84, "iao_charge_in_the_clean_stack": -0.98}], "new_bonds_angstrom": {"Ga4–O86": 2.24, "O67–Al264": 1.83, "O79–Al264": 1.89, "O100–Al264": 2.02, "O100–H265": 0.97, "O102–Al264": 1.92, "O124–Al264": 1.92}, "broken_bonds_angstrom": {"Zn43–O79": 2.8}, "largest_move_of_a_host_atom_angstrom": {"within 5 Å": 0.66, "beyond": 0.23}, "included_correction_for_periodic_images_eV": 0.21, "near_atoms_angstrom": {"O100": [-0.53, 0.83, 0.49], "Al264": [0.0, -0.3, -1.1], "H265": [0.0, 0.3, 1.1], "O124": [1.27, -0.97, 0.17], "O79": [0.85, 1.32, -1.6], "O102": [-1.74, 0.0, -1.86], "Ga4": [0.55, 2.51, -0.09], "O67": [0.15, -1.87, -2.04], "Zn59": [2.56, 0.34, 1.06], "O230": [-1.53, -0.85, 2.52], "In21": [-2.31, 0.94, 1.89], "O132": [2.09, 2.24, 1.02], "In20": [1.21, -2.41, 1.88], "Zn40": [1.62, -2.71, -1.07], "O122": [1.64, -0.65, 3.0], "Zn28": [-0.03, 0.06, 3.66], "O137": [-0.51, 1.89, 3.37], "Ga1": [0.63, 2.01, -3.36], "O204": [0.2, 0.31, -3.99], "Ga5": [-1.59, -0.07, -3.73], "Zn43": [3.62, 0.96, -1.82], "O110": [3.04, -0.55, -2.84], "O140": [4.27, 0.34, -0.13], "O235": [4.02, 2.84, -2.15]}}], "hydrogen's_vibrations_in_r²SCAN": {"charge": "+2", "stretches_with_only_that_bond's_atoms_moving_per_cm": [{"bond": "O100–H265", "length_angstrom": 0.971, "with_H": {"harmonic": 3646, "anharmonic_fundamental": 3455}, "with_D": {"harmonic": 2654, "anharmonic_fundamental": 2553}}], "harmonic_modes_of_its_H_with_all_other_atoms_held_per_cm": [758, 893, 3543], "their_zero_point_energy_eV": {"H": 0.322, "D": 0.228}}, "higher_forms_with_the_passivant": {"charge +2": {"r²SCAN": [{"eV_higher": 0.06, "net_spin_moment_mu_B": 0, "new_bonds_angstrom": {"Zn59–O122": 2.09, "O67–H265": 0.98, "O79–Al264": 1.87, "O100–Al264": 1.78, "O102–Al264": 1.86, "O124–Al264": 1.8}, "broken_bonds_angstrom": {"Ga3–O67": 2.94, "In19–O102": 2.57, "Zn59–O124": 2.31}}, {"eV_higher": 0.14, "net_spin_moment_mu_B": 0, "new_bonds_angstrom": {"Zn43–O208": 2.0, "O67–Al264": 1.82, "O79–Al264": 1.82, "O100–H265": 0.97, "O110–Al264": 1.85, "O124–Al264": 1.77}, "broken_bonds_angstrom": {"Ga3–O67": 2.72, "In13–O208": 3.12, "Zn40–O124": 2.69, "Zn43–O79": 3.47, "Zn43–O110": 2.32}}, {"eV_higher": 0.18, "net_spin_moment_mu_B": 0, "new_bonds_angstrom": {"Ga1–O106": 2.21, "Zn43–O208": 2.1, "O67–Al264": 1.84, "O79–Al264": 1.92, "O79–H265": 1.01, "O100–Al264": 1.87, "O102–Al264": 1.99, "O124–Al264": 1.92}, "broken_bonds_angstrom": {"Ga3–O67": 2.99, "In13–O208": 2.93, "Zn43–O79": 3.35, "Zn48–O106": 3.12}}, {"eV_higher": 0.22, "net_spin_moment_mu_B": 0, "new_bonds_angstrom": {"Zn59–O122": 2.21, "O67–Al264": 1.85, "O79–Al264": 1.91, "O100–Al264": 1.92, "O102–Al264": 1.88, "O124–Al264": 2.02, "O124–H265": 0.98}, "broken_bonds_angstrom": {"Ga3–O67": 2.94, "Zn40–O124": 2.71}}, {"eV_higher": 0.28, "net_spin_moment_mu_B": 0, "new_bonds_angstrom": {"Ga4–O86": 2.23, "Zn59–O122": 2.19, "O67–Al264": 1.8, "O100–Al264": 2.03, "O100–H265": 0.97, "O102–Al264": 1.91, "O118–Al264": 1.98, "O124–Al264": 1.9}, "broken_bonds_angstrom": {"Ga3–O67": 3.09}}, {"eV_higher": 0.43, "net_spin_moment_mu_B": 0, "new_bonds_angstrom": {"O67–Al264": 1.86, "O79–Al264": 1.9, "O100–Al264": 1.85, "O102–Al264": 2.03, "O118–H265": 0.97, "O124–Al264": 1.97}, "broken_bonds_angstrom": {"Ga3–O67": 3.09, "Zn43–O79": 2.55}}]}}, "run_times": ["r²SCAN relaxation in our DFT code, 54 runs (263 to 264 atoms): 108 to 1,607 s each on 16 vCPUs (AMD EPYC, Intel Xeon).", "search of the defect's forms with the learned potential PET-MAD, 6 runs (263 to 264 atoms): 266 to 645 s each on 16 vCPUs (AMD EPYC, Intel Xeon).", "r²SCAN single point with a search for lower states in our DFT code, 7 runs (263 to 264 atoms): 173 to 393 s each on 32 vCPUs (AMD EPYC, Intel Xeon).", "r²SCAN rough single points on the proposed forms in our DFT code, 18 runs (263 to 264 atoms): 127 to 363 s each on 16 vCPUs (AMD EPYC, Intel Xeon).", "relaxations with a learned potential, and not DFT, 9 runs (263 to 264 atoms): 9 to 17 s each on one shared H100.", "HSE06 relaxation in our DFT code, 7 runs (263 to 264 atoms): 23 to 180 s each on one H200.", "HSE06 single point with a search for lower states in our DFT code (263 atoms): 1,211 s on 32 vCPUs (AMD EPYC).", "HSE06 single point with a search for lower states in our DFT code, 3 runs (263 to 264 atoms): 59 to 60 s each on one H200.", "HISS single point with a search for lower states in our DFT code, 2 runs (263 to 264 atoms): 79 to 94 s each on one H200.", "HISS single point with a search for lower states in our DFT code (263 atoms): 1,617 s on 32 vCPUs (AMD EPYC).", "TASK single point with a search for lower states in our DFT code, 2 runs (263 atoms): 174 to 199 s each on 32 vCPUs (AMD EPYC).", "HSE06 relaxation in our DFT code, 3 runs (264 atoms): 27 to 31 s each on one H100.", "r²SCAN displacements of hydrogen in our DFT code (264 atoms): 720 s on 16 vCPUs (AMD EPYC).", "HSE06 single point with a search for lower states in our DFT code (264 atoms): 64 s on one H100."]}